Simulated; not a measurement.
{"title": "SnCl₂(g) → SnCl₂*, at the two atoms of one dimer (bare Ge and bare Ge) on otherwise Cl-covered Ge(001)-2×1", "sort": "addition to dangling bonds", "process": "epitaxy on Ge from the vapour, or its doping, pretreatment or contamination", "equation": "SnCl₂(g) → SnCl₂*", "surface": "Cl-covered Ge(001)-2×1: rows of dimers, eight to a cell. Each dangling bond bears Cl, except at the reacting site. The site is the two atoms of one dimer (Ge and Ge), which are bare. What it costs to uncover a site isn't counted. In the equation, * marks a group on the surface.", "molecules": ["tin dichloride"], "series": [{"series": "addition to dangling bonds, as the reaction changes (crystal: Ge; face: (001)-2×1; cover of the other sites: Cl; at the two atoms of one dimer (bare Ge and bare Ge))", "what_changes": "the reaction", "here": "SnCl₂(g) → SnCl₂*"}, {"series": "addition to dangling bonds, as the crystal changes (reaction: SnCl₂(g) → SnCl₂*; face: (001)-2×1; cover of the other sites: Cl; site: the two atoms of one dimer)", "what_changes": "the crystal", "here": "Ge, at the two atoms of one dimer (bare Ge and bare Ge)"}, {"series": "addition to dangling bonds, as the cover of the other sites changes (reaction: SnCl₂(g) → SnCl₂*; crystal: Ge; face: (001)-2×1; at the two atoms of one dimer (bare Ge and bare Ge))", "what_changes": "the cover of the other sites", "here": "Cl"}], "method": {"slab": "The slab has 7 atomic layers, and was built at the bulk's r²SCAN+rVV10 lattice constants. Its lowest two layers are held, as is the underside's ending of H. The top's reconstruction and cover were chosen, and weren't tested against others. For this record DFT relaxed all but the 64 held atoms of the slab's 158 (Ge₁₁₂H₃₂Cl₁₄), in a periodic cell of 16.00 by 16.00 Å at 90° (2.56 nm²) that is 27.5 Å high.", "dft": "Plane-wave PAW DFT in our DFT code, with a cutoff of 510 eV (around which the plane waves fade out), the single k-point (0.25, 0.25), Gaussian smearing of 0.02 eV and a dipole correction. Each gas is one molecule in a box, at the same cutoff. Structures were converged on r²SCAN+rVV10's own forces, to 0.03 eV/Å unless a doubt says otherwise, by our optimiser, in which a learned potential only chooses the next point. Each energy is then a single point with a search for lower electronic states, magnetic ones included. The values in HSE06-D3(BJ), rev-vdW-DF2 and RPBE are such single points on r²SCAN+rVV10's structures, and not those methods' own minima or saddles. RPBE has no dispersion term, so can put a state that dispersion binds, as it does a large adsorbed molecule, far too high.", "search": "Paths were searched with the potential PET-MAD (PET-MAD-S 1.6, learned from r²SCAN without spin), with D3(BJ) added. From 1 choice of reacting atoms it relaxed 300 poses with the bonds half made, tried to climb from 19 of them to saddles, and drove the bonds from 78 other starts, and found 60 paths, repeats included. One of the lowest paths was then tried in DFT. A lower path, or another reaction altogether, may exist. Any barrier between the gas and the path's start wasn't searched for in DFT.", "clusters": "A value “on a cluster” is the slab's in HSE06-D3(BJ), plus the named method's less HSE06-D3(BJ)'s on H12Cl2Ge9Sn, which is cut from each structure around the reacting atoms, with H on its 12 cut bonds. A gas is its own cluster. Those runs are our DFT code's, all-electron and scalar-relativistic, with the functionals in x2c-TZVPPall with added diffuse functions, and with no counterpoise correction. Whatever the cluster leaves out, such as most of a molecule's binding by dispersion, stays the hybrid's. As a test of the cut, the change from r²SCAN+rVV10 to HSE06-D3(BJ) in the reaction energy differs by 0.04 eV between cluster and slab, or 4% of that value.", "zero_point_terms": "They are harmonic, from the vibrations of 9 atoms at and around the reacting bonds, with all the others held. Each is for r²SCAN+rVV10's own states, and needn't suit a method whose value is between others.", "warnings": "The optimiser's points go through the program's interface for dynamics, which can warn of a trajectory's energy whenever the search jumps to an unrelated structure. A real change of electronic state at a given structure shows against its single point, and is then listed as a doubt."}, "known_errors": ["This sort of step missed our check against measurements. Against the measured activation energy of acetylene's sticking on Si(001), with zero-point terms added and the lowest of our mechanisms, r²SCAN+rVV10 was 0.50 eV too low (311% of its size). On the same structures the error was 0.48 eV (302%) in HSE06-D3(BJ), 0.41 eV (255%) in rev-vdW-DF2, 0.01 eV (6%) in RPBE. An apparent activation energy of sticking is only a rough measure of the saddle's energy from the gas.", "In 94 random steps of this kind, a second search with two to four times the tries found a path more than 0.1 eV lower, or one with no barrier, in 6, where barriers averaged 1.0 eV. Six slower ones hadn't ended, and neither search can find a mechanism that wasn't among its routes.", "On our structures, mostly of non-metals, VASP's single points repeated 133 of r²SCAN+rVV10's barriers to 0.008 eV on average (1% of their mean size), and 159 reaction energies to 0.012 eV (1%). A finer k-mesh moved such values by under 0.01 eV on average (under 1%), and by 0.17 eV at most.", "Energies are electronic ones, extrapolated to no smearing, with no zero-point, thermal or entropy terms and no spin–orbit coupling. They hold for this slab and coverage, and the slab's size wasn't varied for this case."], "reacting_bonds": {"site_and_mechanism": "the Sn atom bridges the two sites", "bonds_to_form": ["Sn159–Ge11", "Sn159–Ge12"]}, "outcome": "No barrier was found along this path. DFT followed it downhill to the reacted state. It starts 0.18 eV below the reactants apart, with the gas's nearest atom 4.3 Å from one of the surface's. The gas can also stay whole, as the adsorbed complex, and the barrier from that is unknown.", "values": [{"quantity": "barrier from the path's start to its end", "definition": "No saddle was found, in r²SCAN+rVV10. The other methods didn't test that.", "eV": {"r²SCAN+rVV10": 0.0}}, {"quantity": "adsorption energy, with a bond of the step's already formed", "definition": "The energy of the adsorbed complex less that of the reactants apart. In that state Ge11–Sn159 formed already, so the step has begun. Only places near the reacting sites were searched.", "eV": {"r²SCAN+rVV10": -0.91, "HSE06-D3(BJ)": -1.03, "rev-vdW-DF2": -0.63, "RPBE": 0.85, "ωB97M-V on a cluster": -0.9}, "agreement": "The slab's 3 methods with dispersion agree on the sign, and span 0.40 eV, or 44% of r²SCAN+rVV10's value. RPBE, without dispersion, has the opposite sign to r²SCAN+rVV10.", "zero_point_term_to_add_eV": {"r²SCAN+rVV10": 0.03}}, {"quantity": "reaction energy", "definition": "The energy of the path's end less that of the reactants apart. It's negative where the step releases energy. The product is the minimum in which this path ends, and may not be the lowest.", "eV": {"r²SCAN+rVV10": -1.01, "HSE06-D3(BJ)": -1.06, "rev-vdW-DF2": -0.51, "RPBE": 0.18, "ωB97M-V on a cluster": -0.76}, "agreement": "The slab's 3 methods with dispersion agree on the sign, and span 0.55 eV, or 54% of r²SCAN+rVV10's value. RPBE, without dispersion, has the opposite sign to r²SCAN+rVV10.", "zero_point_term_to_add_eV": {"r²SCAN+rVV10": 0.04}}], "notes": ["The first search's path had its top at -0.80 eV from the reactants apart in r²SCAN+rVV10, and a saddle at which none of the step's bonds was clearly changing. So the search was repeated from another seed. This record gives the second path. The first's last energy is -1.01 eV."], "states": {"about": "All of these are r²SCAN+rVV10's, unless a key names another method. An atom's number is its place in the cell, and a bonded neighbour is any atom within about 1.3 times the sum of the covalent radii, which at a saddle can be a mere contact. Energies count from the surface before the step, with any arriving gas far away. Bader's charges are left out where their basins were doubtful, and on a slab with covalent bonds between like atoms, where their signs can mislead. Löwdin's are on another scale, and are too positive by the electrons that their orbitals miss, as their mean shows. A slab's gap and edges are those of the whole thin slab at its k-points, surface states and underside included, so they aren't the material's own. Those points omit Γ, so they can overstate even the slab's gap, and serve only to compare states. Where a molecule has no bound empty level, its LUMO is a state of its box. The dipole is the whole cell's, and is positive where its positive end is on top.", "in_order": [{"state": "the surface before the step", "is": "a minimum", "bonded_neighbours_Å": {"Ge11": "Ge23 2.43, Ge27 2.44, Ge12 2.53", "Ge12": "Ge11 2.53, Ge28 2.53, Ge24 2.53"}, "loewdin_charges_e": {"Ge11": 0.26, "Ge12": 0.01, "mean of all atoms": 0.03}, "gap_eV": {"r²SCAN+rVV10": 1.1, "HSE06-D3(BJ)": 1.51}, "band_edges_from_the_vacuum_eV": {"r²SCAN+rVV10": {"highest_filled": -6.46, "lowest_empty": -5.36}, "HSE06-D3(BJ)": {"highest_filled": -6.7, "lowest_empty": -5.19}}, "dipole_e_Å": -1.9}, {"state": "the arriving gas", "is": "a molecule of SnCl₂", "bonded_neighbours_Å": {"Sn159": "Cl160 2.37, Cl161 2.37"}, "loewdin_charges_e": {"Sn159": 0.79, "mean of all atoms": 0.04}, "homo_lumo_gap_eV": {"r²SCAN+rVV10": 3.53, "HSE06-D3(BJ)": 4.16}}, {"state": "the adsorbed complex", "is": "a minimum off the path, the lowest that was found with the gas whole, which may lie at another site", "energy_eV": -0.91, "lengths_Å": {"Sn159–Ge11": 2.82, "Cl161–Ge22": 3.18}, "bonded_neighbours_Å": {"Ge11": "Ge23 2.47, Ge27 2.47, Ge12 2.48, Sn159 2.82", "Ge22": "Ge6 2.46, Ge10 2.47, Ge37 2.48, Ge38 2.50", "Sn159": "Cl160 2.47, Cl161 2.47, Ge11 2.82", "Cl161": "Sn159 2.47"}, "loewdin_charges_e": {"Ge11": -0.04, "Ge22": 0.02, "Sn159": 0.63, "Cl161": -0.34, "mean of all atoms": 0.03}, "gap_eV": {"r²SCAN+rVV10": 0.95, "HSE06-D3(BJ)": 1.35}, "dipole_e_Å": -1.69}, {"state": "the path's start", "is": "no minimum, but the point from which DFT's free relaxation began, as the potential's search placed it", "energy_eV": -0.18, "lengths_Å": {"Sn159–Ge11": 4.62, "Sn159–Ge12": 4.56}}, {"state": "the path's end", "is": "a minimum", "energy_eV": -1.01, "lengths_Å": {"Sn159–Ge11": 2.69, "Sn159–Ge12": 2.7}, "bonded_neighbours_Å": {"Ge11": "Ge23 2.45, Ge27 2.45, Ge12 2.57, Sn159 2.69", "Ge12": "Ge24 2.45, Ge28 2.45, Ge11 2.57, Sn159 2.70", "Sn159": "Cl160 2.32, Cl161 2.32, Ge11 2.69, Ge12 2.70"}, "loewdin_charges_e": {"Ge11": -0.07, "Ge12": -0.07, "Sn159": 0.88, "mean of all atoms": 0.03}, "gap_eV": {"r²SCAN+rVV10": 1.6, "HSE06-D3(BJ)": 2.0}, "dipole_e_Å": -2.05}]}, "structures": {"about": "Positions in Å of the reacting groups and the atoms that hold them, with the vacuum along +z. The slab is periodic in its plane, so two bonded atoms may be printed a cell apart. The minima and saddles are r²SCAN+rVV10's.", "the path's start": "Ge11 9.10 8.00 15.01; Ge12 11.50 8.00 15.83; Ge23 8.08 6.00 14.09; Ge24 11.90 6.15 14.15; Ge27 8.08 10.00 14.08; Ge28 11.90 9.85 14.14; Sn159 8.97 8.31 19.62; Cl160 8.96 9.57 21.61; Cl161 10.09 6.40 20.44", "the path's end": "Ge11 8.73 8.00 15.37; Ge12 11.29 8.00 15.39; Ge23 8.08 6.01 14.09; Ge24 11.92 6.02 14.09; Ge27 8.08 9.99 14.09; Ge28 11.92 9.99 14.10; Sn159 9.99 8.00 17.75; Cl160 10.00 9.82 19.20; Cl161 10.00 6.19 19.20"}, "run_times": ["relaxations with the learned potential PET-MAD and D3(BJ) (158 atoms): 47 s on 8 vCPUs (AMD EPYC).", "r²SCAN+rVV10 relaxation in our DFT code, with the learned potential PET-MAD choosing the steps, 9 runs (158 to 161 atoms): 113 to 1,034 s each on 16 vCPUs (AMD EPYC, Intel Xeon).", "r²SCAN+rVV10 single point in our DFT code, with a search for lower electronic states, 14 runs (158 to 161 atoms): 208 to 572 s each on 16 vCPUs (AMD EPYC, AMD EPYC 9755, Intel Xeon, Intel Xeon 6975P-C).", "search for the step's paths with the learned potential PET-MAD and D3(BJ), 2 runs (161 atoms): 4,204 to 6,909 s each on 16 vCPUs (AMD EPYC, Intel Xeon).", "r²SCAN+rVV10 relaxation of a molecule in our DFT code, with the learned potential PET-MAD choosing the steps (3 atoms): 27 s on 8 vCPUs (AMD EPYC 9755).", "r²SCAN+rVV10 single point of a molecule in our DFT code, with a search for lower electronic states (3 atoms): 41 s on 8 vCPUs (Intel Xeon).", "r²SCAN+rVV10 search for saddles and their ends in our DFT code, with the learned potential PET-MAD choosing the steps, 2 runs (161 atoms): 931 to 6,837 s each on 16 vCPUs (AMD EPYC, Intel Xeon).", "rev-vdW-DF2 single point of a molecule in our DFT code, with a search for lower electronic states (3 atoms): 28 s on 8 vCPUs (Intel Xeon).", "RPBE single point of a molecule in our DFT code, with a search for lower electronic states (3 atoms): 9 s on 8 vCPUs (Intel Xeon).", "HSE06-D3(BJ) single point of a molecule in our DFT code, with a search for lower electronic states (3 atoms): 26 s on 8 vCPUs (Intel Xeon).", "rev-vdW-DF2 single point in our DFT code, with a search for lower electronic states (158 atoms): 143 s on 16 vCPUs (AMD EPYC).", "RPBE single point in our DFT code, with a search for lower electronic states (158 atoms): 155 s on 16 vCPUs (AMD EPYC).", "HSE06-D3(BJ) single point in our DFT code, with a search for lower electronic states (158 atoms): 40 s on one H200.", "rev-vdW-DF2 single points on 3 structures in our DFT code, with a search for lower electronic states (161 atoms): 986 s on 16 vCPUs (Intel Xeon 6975P-C).", "RPBE single points on 3 structures in our DFT code, with a search for lower electronic states (161 atoms): 833 s on 16 vCPUs (Intel Xeon 6975P-C).", "HSE06-D3(BJ) single points on 3 structures in our DFT code, with a search for lower electronic states (161 atoms): 128 s on one H100.", "r²SCAN+rVV10 force constants by finite differences in our DFT code, 6 runs (158 to 161 atoms): 837 to 3,673 s each on 16 vCPUs (AMD EPYC, Intel Xeon, Intel Xeon 6975P-C, Intel Xeon Platinum 8488C).", "r²SCAN+rVV10 force constants by finite differences in our DFT code (3 atoms): 81 s on 8 vCPUs (Intel Xeon).", "rev-vdW-DF2 single points on 2 structures in our DFT code, with a search for lower electronic states (161 atoms): 822 s on 16 vCPUs (Intel Xeon).", "RPBE single points on 2 structures in our DFT code, with a search for lower electronic states (161 atoms): 670 s on 16 vCPUs (Intel Xeon).", "HSE06-D3(BJ) single points on 2 structures in our DFT code, with a search for lower electronic states (161 atoms): 87 s on one H100.", "single points of a molecule or a capped cluster in HSE06-D3(BJ), ωB97M-V, r²SCAN+rVV10, in a triple-zeta basis, in our DFT code, 2 runs (3 to 21 atoms): 7 to 35 s each on 8 vCPUs (AMD EPYC, Intel Xeon).", "single points of a molecule or a capped cluster in HSE06-D3(BJ), ωB97M-V, r²SCAN+rVV10, in a triple-zeta basis, in our DFT code, 2 runs (24 atoms): 42 to 49 s each on 16 vCPUs (Intel Xeon)."]}